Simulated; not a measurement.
{"formula": "C13H23ClO", "space_group": "P2_1", "property": "orbital make-up of the electronic states", "method": {"name": "r²SCAN+rVV10, with Löwdin's projections of the states", "program": "our DFT code", "known_error": "In our tests on 61 crystals, our DFT code and VASP agreed within 0.05 eV on a centre and 1 point on a share nine times in ten, but another choice of orbitals often changes a share by 10 to 60% of itself, and typically moves a centre by 0.1 eV, or by 0.3 for an early metal's d and 0.7 for a metal's p."}, "notes": ["Our DFT code projects the states on free atoms' orbitals, made orthogonal by Löwdin's method, and our own script averages over energy, so counts and shares are approximate.", "A shell's centre is the mean energy of the middle 80% of its filled states, over all its element's atoms, and its marks are the means around their 10% and 90% points. Its count includes its share of the bonds, so a formally empty shell has one too.", "Energies are from the valence-band top, and states are counted down to −12 eV. A shell may have gaps between its marks, so its centre is a mean and needn't be a level. Weight in a distant band can pull a mark far out, and the centre too.", "The shares of the highest filled and the lowest empty state are means over any states that are degenerate with them. Those within 0.3 eV can differ, since a flatter band nearby can outweigh that state.", "The rest of the states lies in shells that aren't named, such as most elements' outer s, or in no orbital, as between the atoms.", "The remaining notes are on the crystal's structure and ground state.", "In a crystal of molecules, the gap in r²SCAN+rVV10 was typically 35 to 45% narrower than by G₀W₀ in our tests."], "caution": "Some of these results are doubtful; see the notes after them.", "values": {"filled_shells": {"C 2p": {"electrons_per_atom": 3.0, "centre_eV": -3.98, "lower_mark_eV": -8.2, "upper_mark_eV": -1.3}, "H 1s": {"electrons_per_atom": 0.7, "centre_eV": -4.56, "lower_mark_eV": -10.3, "upper_mark_eV": -1.6}, "O 2p": {"electrons_per_atom": 4.8, "centre_eV": -3.04, "lower_mark_eV": -7.9, "upper_mark_eV": -0.1}, "Cl 3p": {"electrons_per_atom": 5.2, "centre_eV": -2.32, "lower_mark_eV": -5.5, "upper_mark_eV": -1.1}}, "shares_within_0.3_eV_of_the_valence_band_top_percent": {"O 2p": 50, "C 2p": 36, "Cl 3p": 7, "H 1s": 6, "the rest": 2}, "shares_within_0.3_eV_of_the_conduction_band_bottom_percent": {"C 2p": 35, "Cl 3p": 23, "H 1s": 14, "the rest": 28}, "shares_of_the_highest_filled_state_percent": {"O 2p": 48, "C 2p": 36, "Cl 3p": 7, "H 1s": 6, "the rest": 2}, "shares_of_the_lowest_empty_state_percent": {"C 2p": 35, "Cl 3p": 23, "H 1s": 15, "the rest": 27}}, "structure": {"cell": {"a": 6.402, "b": 7.895, "c": 11.916, "beta": 95.03}, "sites": [["C", "2a", 0.0305, -0.0004, 0.1793], ["C", "2a", 0.0354, 0.8836, 0.2819], ["C", "2a", 0.0492, 0.9887, 0.3898], ["C", "2a", 0.155, 0.2674, 0.7256], ["C", "2a", 0.1934, 0.2359, 0.0794], ["C", "2a", 0.2153, 0.1237, 0.1844], ["C", "2a", 0.2163, 0.2308, 0.2925], ["C", "2a", 0.2319, 0.1133, 0.3949], ["C", "2a", 0.3245, 0.5, 0.3945], ["C", "2a", 0.3425, 0.3846, 0.0807], ["C", "2a", 0.3518, 0.4818, 0.1905], ["C", "2a", 0.3768, 0.3785, 0.3006], ["C", "2a", 0.3968, 0.8184, 0.6716], ["H", "2a", 0.0333, 0.9233, 0.1024], ["H", "2a", 0.0356, 0.2914, 0.0736], ["H", "2a", 0.0982, 0.5584, 0.6061], ["H", "2a", 0.0644, 0.9042, 0.4631], ["H", "2a", 0.0605, 0.291, 0.2875], ["H", "2a", 0.1171, 0.571, 0.8281], ["H", "2a", 0.1526, 0.1847, 0.6519], ["H", "2a", 0.1609, 0.1864, 0.8004], ["H", "2a", 0.1781, 0.8068, 0.2832], ["H", "2a", 0.1612, 0.5418, 0.3831], ["H", "2a", 0.2035, 0.1586, 0.0038], ["H", "2a", 0.1998, 0.5475, 0.1876], ["H", "2a", 0.2354, 0.1877, 0.4724], ["H", "2a", 0.3002, 0.3415, 0.7296], ["H", "2a", 0.2986, 0.4696, 0.0106], ["H", "2a", 0.2896, 0.926, 0.6728], ["H", "2a", 0.3508, 0.7231, 0.7304], ["H", "2a", 0.3505, 0.4409, 0.4773], ["H", "2a", 0.3793, 0.0431, 0.3976], ["H", "2a", 0.3787, 0.7641, 0.5869], ["H", "2a", 0.4036, 0.9601, 0.1227], ["H", "2a", 0.425, 0.6122, 0.395], ["H", "2a", 0.471, 0.5812, 0.1916], ["O", "2a", 0.4079, 0.0301, 0.1897], ["Cl", "2a", 0.3936, 0.8166, 0.9534]], "relaxed_in": "r²SCAN+rVV10", "starting_structure": "a measured one from the Crystallography Open Database"}, "ground_state": {"method": "r²SCAN+rVV10", "program": "our DFT code", "energy_above_hull_meV_per_atom": 74, "magnetic_order": "none"}, "notes_on_the_results": {"notes": ["What a shell has below the lowest energy that is counted, as in the 2s bands of N, O and F, is left out, so its count can be short. That limit may run through a band here, so the marks and centres of H 1s may depend on it.", "The remaining notes are on the crystal's structure and ground state.", "Its volume ends 6% smaller than in the measured structure from which it began. The calculation leaves out thermal and zero-point expansion."]}, "run_times": {"this_property": ["Our DFT code, r²SCAN+rVV10 single point with density of states (76 atoms, 48 k-points, 315-point k-mesh for the density of states): 2.9 min on 16 vCPUs (AMD EPYC)."]}}